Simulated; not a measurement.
{"formula": "Cu6AgAu5", "space_group": "Cmmm", "property": "plasma frequency and Fermi velocity", "method": {"name": "r²SCAN", "program": "The DFT code and BoltzTraP2 26.3.1", "known_error": "In our tests on 28 metals, its plasma frequencies missed the measured ones by 13% in the median and were mostly too high, most of all in the magnets Fe and FeSn, at 1.7 and 2.6 times the measured."}, "notes": ["BoltzTraP2 interpolated the bands from 1367 irreducible k-points. The sums over the Fermi surface are at 300 K, without spin–orbit coupling. The plasma frequency is Drude's, unscreened. All electrons are taken to have one mean free path λ, which isn't calculated. Correlations that make electrons heavier are left out."], "values": {"plasma_frequency_eV": 7.72, "rms_fermi_velocity_1e5_m_per_s": 11.0, "resistivity_times_mean_free_path_1e-16_ohm_m2": 9.55, "lowest_plasma_frequency_eV": 7.67, "highest_plasma_frequency_eV": 7.81, "resistivity_times_mean_free_path_along_best_axis_1e-16_ohm_m2": 9.3, "resistivity_times_mean_free_path_along_worst_axis_1e-16_ohm_m2": 9.97}, "structure": {"cell": {"a": 4.058, "b": 12.176, "c": 7.046}, "sites": [["Cu", "4k", 0, 0, 0.2506], ["Cu", "8n", 0, 0.3323, 0.2499], ["Ag", "2b", 0.5, 0, 0], ["Au", "2c", 0.5, 0, 0.5], ["Au", "4i", 0, 0.1651, 0], ["Au", "4j", 0, 0.1662, 0.5]], "relaxed_in": "r²SCAN", "starting_structure": "a calculated one from the Alexandria database"}, "ground_state": {"method": "r²SCAN", "program": "dft", "energy_above_hull_meV_per_atom": 21, "magnetic_order": "none"}, "notes_on_the_results": {"notes": ["The plasma frequency is 7.81 eV along b, 7.68 along a and 7.67 along c, with a root mean square of 7.72. On their own k-mesh, these sums have 0.28 states per eV and atom at the Fermi level.", "The resistivity times λ is 9.30 × 10⁻¹⁶ Ω m² along a, 9.41 along b and 9.97 along c, with a harmonic mean of 9.55.", "The remaining notes are on the crystal's structure and ground state.", "The crystal's relaxation began in space group P2/m with 12 atoms in the primitive cell, and ended within 0.03 Å of the higher symmetry of space group Cmmm."]}, "run_times": {"this_property": ["r²SCAN single point with band energies, 8 runs (12 atoms, 240 k-points): from 8 s (bands at 88 k-points) to 69 s (bands at 683 k-points) on 16 vCPUs, summing to 3.4 min.", "BoltzTraP2, band interpolation and Boltzmann transport, 4 runs (12 atoms, 9 bands): from 17 s (551 irreducible k-points) to 36 s (1,367 irreducible k-points) on 4 vCPUs (AMD EPYC), summing to 1.7 min.", "Together these used 61 vCPU-minutes."]}}